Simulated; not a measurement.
{"formula": "Ni6Cu3Zn", "space_group": "Cm", "property": "orbital make-up of the electronic states", "method": {"name": "r²SCAN, with Löwdin's projections of the states", "program": "our DFT code", "known_error": "In our tests on 61 crystals, our DFT code and VASP agreed within 0.05 eV on a centre and 1 point on a share nine times in ten, but another choice of orbitals often changes a share by 10 to 60% of itself, and typically moves a centre by 0.1 eV, or by 0.3 for an early metal's d and 0.7 for a metal's p."}, "notes": ["Our DFT code projects the states on free atoms' orbitals, made orthogonal by Löwdin's method, and our own script averages over energy, so counts and shares are approximate.", "A shell's centre is the mean energy of the middle 80% of its filled states, over all its element's atoms, and its marks are the means around their 10% and 90% points. Its count includes its share of the bonds, so a formally empty shell has one too.", "In our tests against measurement (in arXiv:1505.05245 and arXiv:2007.11150), r²SCAN put the d states of Zn and Cd 1.6 to 3.2 eV too high.", "Energies are from the Fermi level, and states are counted down to −12 eV, or −17 for Zn 3d. A shell may have gaps between its marks, so its centre is a mean and needn't be a level. Weight in a distant band can pull a mark far out, and the centre too.", "Densities of states are of both spins, and are converged to about 5%, except beside narrow peaks and in dips. Those at the Fermi level are averaged over about 0.1 eV, so beside a steep edge they take in its tail.", "The rest of the states lies in shells that aren't named, such as most elements' outer s, or in no orbital, as between the atoms. Most metals' empty p shells aren't projected on, so their neighbours' counts and shares take in part of that weight.", "The remaining notes are on the crystal's structure and ground state.", "r²SCAN can give a metal moments that are too large, or that the real one lacks, and can choose the wrong order."], "structure": {"cell": {"a": 15.072, "b": 2.479, "c": 6.301, "beta": 109.08}, "sites": [["Ni", "2a", 0, 0, 0], ["Ni", "2a", 0.0622, 0, 0.4072], ["Ni", "2a", 0.125, 0, 0.8233], ["Ni", "2a", 0.4166, 0, 0.2164], ["Ni", "2a", 0.7037, 0, 0.6021], ["Ni", "2a", 0.8253, 0, 0.4258], ["Cu", "2a", 0.3511, 0, 0.7937], ["Cu", "2a", 0.6502, 0, 0.1926], ["Cu", "2a", 0.7708, 0, 0.0203], ["Zn", "2a", 0.4773, 0, 0.6305]], "relaxed_in": "r²SCAN", "starting_structure": "a calculated one from the Alexandria database"}, "values": {"filled_shells": {"Ni 3d": {"electrons_per_atom": 8.9, "centre_eV": -1.92, "lower_mark_eV": -3.9, "upper_mark_eV": -0.6}, "Cu 3d": {"electrons_per_atom": 9.8, "centre_eV": -3.0, "lower_mark_eV": -4.4, "upper_mark_eV": -1.4}, "Zn 3d": {"electrons_per_atom": 10.0, "centre_eV": -7.57, "lower_mark_eV": -8.0, "upper_mark_eV": -6.7}}, "states_at_the_fermi_level_per_eV_per_atom": 0.82, "mean_states_per_eV_per_atom_in_ranges_from_the_fermi_level": {"−1.5 to 0 eV": 1.82, "−0.3 to 0 eV": 0.82, "0 to 0.3 eV": 0.83, "0 to 1.5 eV": 0.46}, "shares_at_the_fermi_level_percent": {"Ni 3d": 78, "Cu 3d": 6, "the rest": 16}, "states_at_the_fermi_level_per_eV_per_atom_of_its_element": {"Ni 3d": 1.07, "Cu 3d": 0.17, "Zn 3d": 0.01}}, "ground_state": {"method": "r²SCAN", "program": "our DFT code", "energy_above_hull_meV_per_atom": 97, "magnetic_order": "ferromagnetic"}, "notes_on_the_results": {"notes": ["Within 1.5 eV of the Fermi level the density of states, per eV and atom and averaged over about 0.1 eV, is highest (2.73) at −0.90 eV. Within 1.5 eV of the Fermi level it is lowest (0.27) at +1.45 eV."]}, "run_times": {"this_property": ["Our DFT code, r²SCAN single point with density of states (10 atoms, 1,176 k-points, 8,019-point k-mesh for the density of states, spin-polarised): 16 min on 16 vCPUs (Intel Xeon)."]}}